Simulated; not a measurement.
{"formula": "CuTi2O2(PO4)2", "space_group": "P2_1/c", "property": "phonon spectrum", "method": {"name": "harmonic phonons by finite displacements in r²SCAN", "program": "The DFT code for the forces and phonopy 4.13 for the interpolation, with our own scripts for the force constants and sums", "known_error": "In our tests of r²SCAN on magnetic insulators, mostly with a U, the highest optical frequency at Γ, without any longitudinal shift, was typically 1% from the measured one and at worst 35% (17 crystals), and the entropy, which lacks the spins' part, up to 22% too low (4)."}, "notes": ["The force constants are from frozen waves at 8 distinct wavevectors, on a superlattice that is at least 14 Å across.", "The LO–TO splitting is from Born charges and ε∞ found by perturbation theory with PBEsol+U, on the crystal as relaxed in PBEsol+U, with a U of 7 eV on Cu, so the longitudinal modes and the highest frequency are less sure than the rest.", "The optical frequencies at Γ are without the shift of the longitudinal modes.", "The sums over the modes are given whether or not the crystal survives to each temperature, and leave out anharmonicity, thermal expansion and the spins' part.", "An instability between the calculated wavevectors could be missed, as could a weak one to a uniform strain.", "The Debye temperature is that of a Debye spectrum with the same mean frequency, and can lie far from the usual one, which rests on the sound waves.", "The dispersion's lines are in the reciprocal axes of the conventional cell, and run from Γ up to the wave that doubles the primitive cell. A point with * is interpolated, which is least sure for the lowest branches, and can make a real mode imaginary. At ζ = 0 the longitudinal modes have their shift for that direction.", "Wavevectors q are in the reciprocal axes of the conventional cell.", "The remaining notes are on the crystal's structure and ground state.", "r²SCAN can choose the wrong magnetic order, or give one to a crystal that really has none."], "caution": "The crystal's structure or ground state is in some doubt; see the notes after the results.", "values": {"has_imaginary_modes": false, "highest_frequency_cm-1": 1206, "optical_frequencies_at_gamma_cm-1": [66, 100, 107, 110, 125, 128, 132, 135, 150, 164, 178, 179, 184, 188, 199, 206, 207, 227, 229, 234, 240, 246, 258, 262, 266, 268, 275, 275, 297, 299, 304, 310, 314, 322, 334, 337, 339, 347, 348, 353, 353, 359, 367, 371, 376, 380, 381, 387, 399, 417, 435, 485, 512, 514, 529, 558, 574, 575, 589, 602, 603, 605, 611, 632, 634, 639, 644, 684, 692, 798, 804, 970, 970, 976, 985, 1007, 1008, 1039, 1041, 1044, 1054, 1061, 1069, 1071, 1127, 1129, 1156], "highest_longitudinal_frequency_at_gamma_cm-1": 1205, "frequencies_at_zone_boundary_cm-1": {"q = (1/2, 1/2, 1/2)": [59, 59, 88, 88, 91, 91, 123, 123, 124, 124, 154, 154, 174, 174, 184, 184, 203, 203, 203, 203, 222, 222, 226, 226, 235, 235, 271, 271, 274, 274, 281, 281, 298, 298, 311, 311, 334, 334, 342, 342, 353, 353, 354, 354, 368, 368, 371, 371, 392, 392, 400, 400, 407, 407, 507, 507, 519, 519, 562, 562, 590, 590, 607, 607, 614, 614, 641, 641, 645, 645, 763, 763, 771, 771, 973, 973, 985, 985, 1027, 1027, 1035, 1035, 1048, 1048, 1058, 1058, 1099, 1099, 1178, 1178], "q = (1/2, 0, 0)": [63, 80, 100, 108, 111, 117, 124, 135, 138, 142, 146, 155, 159, 166, 172, 179, 186, 186, 186, 201, 205, 222, 224, 238, 247, 261, 262, 264, 279, 283, 298, 298, 299, 301, 317, 318, 319, 321, 326, 327, 327, 345, 350, 358, 358, 376, 377, 386, 391, 404, 404, 409, 411, 420, 506, 518, 520, 522, 555, 572, 578, 579, 598, 608, 615, 628, 631, 638, 641, 641, 689, 705, 803, 805, 968, 972, 976, 1003, 1008, 1015, 1035, 1048, 1054, 1055, 1055, 1056, 1098, 1125, 1172, 1206], "q = (0, 0, 1/2)": [72, 72, 99, 99, 107, 107, 121, 121, 130, 130, 157, 157, 167, 167, 175, 175, 189, 189, 203, 203, 222, 222, 230, 230, 235, 235, 265, 265, 276, 276, 296, 296, 299, 299, 318, 318, 328, 328, 336, 336, 339, 339, 356, 356, 370, 370, 372, 372, 398, 398, 403, 403, 416, 416, 509, 509, 525, 525, 571, 571, 580, 580, 596, 596, 603, 603, 639, 639, 646, 646, 750, 750, 803, 803, 973, 973, 987, 987, 1007, 1007, 1042, 1042, 1061, 1061, 1061, 1061, 1124, 1124, 1159, 1159], "q = (1/2, 1/2, 0)": [72, 72, 85, 85, 93, 93, 109, 109, 128, 128, 143, 143, 160, 160, 191, 191, 195, 195, 215, 215, 221, 221, 228, 228, 263, 263, 268, 268, 272, 272, 288, 288, 296, 296, 311, 311, 319, 319, 336, 336, 344, 344, 345, 345, 360, 360, 373, 373, 387, 387, 407, 407, 446, 446, 509, 509, 521, 521, 549, 549, 591, 591, 600, 600, 608, 608, 640, 640, 648, 648, 694, 694, 807, 807, 974, 974, 987, 987, 1022, 1022, 1033, 1033, 1054, 1054, 1064, 1064, 1084, 1084, 1196, 1196], "q = (0, 1/2, 0)": [76, 76, 88, 88, 96, 96, 115, 115, 132, 132, 156, 156, 160, 160, 173, 173, 186, 186, 208, 208, 224, 224, 243, 243, 248, 248, 257, 257, 270, 270, 286, 286, 308, 308, 314, 314, 326, 326, 338, 338, 341, 341, 361, 361, 363, 363, 380, 380, 390, 390, 395, 395, 440, 440, 507, 507, 523, 523, 571, 571, 581, 581, 604, 604, 617, 617, 633, 633, 645, 645, 687, 687, 806, 806, 974, 974, 978, 978, 1023, 1023, 1044, 1044, 1054, 1054, 1067, 1067, 1120, 1120, 1164, 1164], "q = (1/2, 0, 1/2)": [79, 79, 90, 90, 115, 115, 118, 118, 148, 148, 161, 161, 169, 169, 177, 177, 193, 193, 202, 202, 216, 216, 222, 222, 242, 242, 253, 253, 265, 265, 283, 283, 304, 304, 319, 319, 322, 322, 338, 338, 347, 347, 355, 355, 368, 368, 386, 386, 393, 393, 398, 398, 423, 423, 505, 505, 531, 531, 562, 562, 576, 576, 605, 605, 610, 610, 641, 641, 644, 644, 763, 763, 773, 773, 967, 967, 1001, 1001, 1011, 1011, 1045, 1045, 1052, 1052, 1059, 1059, 1129, 1129, 1149, 1149], "q = (0, 1/2, 1/2)": [93, 93, 108, 108, 123, 123, 131, 131, 139, 139, 142, 142, 169, 169, 179, 179, 192, 192, 193, 193, 214, 214, 226, 226, 234, 234, 257, 257, 282, 282, 288, 288, 298, 298, 307, 307, 328, 328, 334, 334, 346, 346, 353, 353, 374, 374, 383, 383, 394, 394, 395, 395, 412, 412, 515, 515, 521, 521, 570, 570, 578, 578, 602, 602, 612, 612, 639, 639, 640, 640, 758, 758, 786, 786, 971, 971, 979, 979, 1024, 1024, 1041, 1041, 1057, 1057, 1060, 1060, 1126, 1126, 1155, 1155]}, "dispersion_cm-1": {"(ζ, 0, 0)": {"ζ = 0": [0, 0, 0, 66, 100, 107, 110, 125, 128, 132, 135, 150, 164, 179, 181, 184, 188, 199, 206, 207, 227, 229, 234, 240, 246, 258, 262, 266, 268, 275, 276, 297, 299, 304, 310, 314, 323, 334, 337, 347, 348, 352, 353, 359, 359, 367, 374, 380, 381, 387, 399, 417, 435, 469, 485, 512, 514, 539, 558, 574, 577, 589, 602, 603, 605, 611, 634, 638, 639, 643, 692, 703, 798, 804, 970, 975, 976, 985, 1007, 1008, 1041, 1041, 1054, 1061, 1069, 1071, 1127, 1129, 1152, 1203], "ζ = 1/4*": [43, 59, 85, 86, 100, 108, 118, 122, 134, 141, 143, 161, 167, 170, 177, 187, 190, 191, 199, 203, 215, 217, 230, 246, 248, 253, 255, 266, 270, 279, 280, 289, 297, 310, 316, 320, 321, 327, 329, 334, 336, 345, 351, 362, 363, 374, 378, 379, 387, 391, 400, 410, 418, 457, 497, 515, 522, 525, 562, 570, 573, 589, 599, 606, 608, 622, 635, 637, 638, 643, 690, 704, 801, 805, 970, 971, 975, 999, 1005, 1008, 1042, 1045, 1053, 1054, 1058, 1064, 1112, 1132, 1165, 1204], "ζ = 1/2": [63, 80, 100, 108, 111, 117, 124, 135, 138, 142, 146, 155, 159, 166, 172, 179, 186, 186, 186, 201, 205, 222, 224, 238, 247, 261, 262, 264, 279, 283, 298, 298, 299, 301, 317, 318, 319, 321, 326, 327, 327, 345, 350, 358, 358, 376, 377, 386, 391, 404, 404, 409, 411, 420, 506, 518, 520, 522, 555, 572, 578, 579, 598, 608, 615, 628, 631, 638, 641, 641, 689, 705, 803, 805, 968, 972, 976, 1003, 1008, 1015, 1035, 1048, 1054, 1055, 1055, 1056, 1098, 1125, 1172, 1206]}, "(0, ζ, 0)": {"ζ = 0": [0, 0, 0, 66, 100, 107, 110, 125, 128, 132, 135, 150, 164, 178, 179, 187, 188, 199, 206, 207, 227, 229, 235, 240, 246, 258, 262, 266, 268, 275, 275, 299, 302, 304, 310, 316, 322, 337, 339, 339, 348, 353, 353, 357, 359, 367, 371, 376, 380, 387, 397, 411, 435, 454, 485, 512, 519, 529, 574, 575, 577, 589, 602, 605, 611, 617, 632, 634, 639, 644, 684, 692, 804, 806, 970, 970, 980, 985, 1008, 1039, 1041, 1044, 1048, 1061, 1069, 1071, 1112, 1127, 1156, 1169], "ζ = 1/4*": [39, 47, 68, 84, 101, 105, 108, 115, 128, 140, 141, 154, 159, 164, 170, 188, 190, 197, 205, 215, 219, 227, 239, 245, 245, 255, 256, 264, 265, 273, 283, 292, 296, 306, 317, 320, 325, 332, 334, 338, 340, 348, 360, 360, 363, 366, 373, 380, 384, 385, 395, 407, 436, 447, 495, 511, 520, 527, 571, 575, 578, 586, 600, 606, 615, 616, 630, 636, 643, 644, 685, 691, 805, 806, 972, 972, 979, 983, 1012, 1033, 1043, 1047, 1048, 1059, 1068, 1069, 1115, 1125, 1159, 1168], "ζ = 1/2": [76, 76, 88, 88, 96, 96, 115, 115, 132, 132, 156, 156, 160, 160, 173, 173, 186, 186, 208, 208, 224, 224, 243, 243, 248, 248, 257, 257, 270, 270, 286, 286, 308, 308, 314, 314, 326, 326, 338, 338, 341, 341, 361, 361, 363, 363, 380, 380, 390, 390, 395, 395, 440, 440, 507, 507, 523, 523, 571, 571, 581, 581, 604, 604, 617, 617, 633, 633, 645, 645, 687, 687, 806, 806, 974, 974, 978, 978, 1023, 1023, 1044, 1044, 1054, 1054, 1067, 1067, 1120, 1120, 1164, 1164]}, "(0, 0, ζ)": {"ζ = 0": [0, 0, 0, 66, 100, 108, 110, 125, 128, 133, 135, 150, 164, 179, 184, 188, 196, 199, 206, 207, 228, 233, 234, 240, 246, 258, 262, 266, 269, 275, 277, 297, 299, 305, 310, 314, 329, 334, 337, 347, 348, 350, 353, 359, 359, 367, 376, 380, 381, 387, 399, 401, 417, 435, 485, 512, 514, 533, 558, 574, 575, 589, 602, 603, 605, 617, 633, 634, 639, 643, 692, 798, 804, 813, 970, 976, 985, 987, 1007, 1008, 1040, 1041, 1054, 1061, 1069, 1071, 1121, 1127, 1129, 1178], "ζ = 1/4*": [42, 51, 75, 88, 101, 109, 117, 123, 124, 127, 141, 158, 163, 166, 179, 190, 190, 198, 206, 212, 220, 222, 230, 234, 244, 244, 263, 270, 277, 279, 283, 294, 301, 310, 310, 312, 320, 326, 337, 339, 344, 346, 359, 362, 364, 366, 372, 380, 388, 394, 399, 406, 411, 430, 493, 512, 519, 532, 563, 573, 574, 589, 599, 600, 603, 610, 634, 639, 640, 646, 711, 783, 804, 809, 971, 975, 986, 987, 1007, 1007, 1040, 1042, 1057, 1060, 1066, 1067, 1122, 1125, 1141, 1173], "ζ = 1/2": [72, 72, 99, 99, 107, 107, 121, 121, 130, 130, 157, 157, 167, 167, 175, 175, 189, 189, 203, 203, 222, 222, 230, 230, 235, 235, 265, 265, 276, 276, 296, 296, 299, 299, 318, 318, 328, 328, 336, 336, 339, 339, 356, 356, 370, 370, 372, 372, 398, 398, 403, 403, 416, 416, 509, 509, 525, 525, 571, 571, 580, 580, 596, 596, 603, 603, 639, 639, 646, 646, 750, 750, 803, 803, 973, 973, 987, 987, 1007, 1007, 1042, 1042, 1061, 1061, 1061, 1061, 1124, 1124, 1159, 1159]}}, "density_of_states": {"bin_width_cm-1": 100, "percent_of_modes": [5, 15, 17, 20, 4, 9, 9, 3, 1, 4, 10, 4, 0]}, "mean_frequency_cm-1": 477, "mean_frequency_by_element_cm-1": {"Cu": 198, "Ti": 337, "P": 646, "O": 500}, "debye_temperature_of_the_mean_frequency_K": 916, "widest_gap_cm-1": 154, "branch_groups": [{"branches": 54, "range_cm-1": [0, 469], "kinetic_energy_percent": {"O": 64, "Ti": 18, "Cu": 11}}, {"branches": 16, "range_cm-1": [485, 650], "kinetic_energy_percent": {"O": 69, "P": 23}}, {"branches": 4, "range_cm-1": [684, 813], "kinetic_energy_percent": {"O": 77, "Ti": 19}}, {"branches": 12, "range_cm-1": [967, 1071], "kinetic_energy_percent": {"O": 73, "P": 26}}, {"branches": 4, "range_cm-1": [1083, 1206], "kinetic_energy_percent": {"O": 67, "P": 32}}], "zero_point_energy_meV_per_atom": 88.8, "vibrational_free_energy_meV_per_atom": {"50 K": 89, "100 K": 88, "200 K": 81, "298 K": 67, "600 K": -5, "1000 K": -153}, "vibrational_entropy_J_per_K_mol_atoms": {"50 K": 0.8, "100 K": 3.5, "200 K": 10.0, "298 K": 15.9, "600 K": 29.4, "1000 K": 41.1}, "isochoric_heat_capacity_J_per_K_mol_atoms": {"50 K": 2.0, "100 K": 6.2, "200 K": 12.7, "298 K": 16.5, "600 K": 21.7, "1000 K": 23.6}, "isochoric_specific_heat_at_298_K_J_per_g_K": 0.651, "mean_on_site_force_constant_N_per_m": {"Cu": 203, "Ti": 424, "P": 986, "O": 331}, "rms_displacement_along_one_axis_at_298_K_Å": {"Cu": 0.087, "Ti": 0.068, "P": 0.065, "O": 0.094}, "rms_displacement_along_one_axis_at_0_K_Å": {"Cu": 0.043, "Ti": 0.039, "P": 0.038, "O": 0.058}, "rms_displacement_by_axis_at_298_K_Å": {"Cu": {"a": 0.078, "b": 0.092, "c": 0.078}, "Ti": {"a": 0.069, "b": 0.069, "c": 0.07}, "P": {"a": 0.063, "b": 0.065, "c": 0.07}, "O": {"a": 0.089, "b": 0.094, "c": 0.097}}}, "structure": {"cell": {"a": 7.055, "b": 7.845, "c": 7.281, "beta": 119.11}, "sites": [["Cu", "2a", 0, 0, 0], ["Ti", "4e", 0.2626, 0.2184, 0.4644], ["P", "4e", 0.2502, 0.5977, 0.2521], ["O", "4e", 0.0565, 0.7122, 0.1221], ["O", "4e", 0.1843, 0.029, 0.8755], ["O", "4e", 0.2248, 0.1474, 0.2222], ["O", "4e", 0.3126, 0.0096, 0.6142], ["O", "4e", 0.4413, 0.7075, 0.4032]], "relaxed_in": "r²SCAN", "starting_structure": "a calculated one from the Materials Project"}, "ground_state": {"method": "r²SCAN", "program": "dft", "energy_above_hull_meV_per_atom": 0, "magnetic_order": "ferromagnetic", "kind_of_order_is_decided_in_this_method": false}, "notes_on_the_results": {"notes": ["The zone's boundary is listed only where a wave doubles the cell. The softest mode there has 80% of its kinetic energy on O. O moves furthest.", "The forces are those of its calculated ferromagnetic order at 0 K.", "The remaining notes are on the crystal's structure and ground state.", "The magnetic order is undecided, since the lowest states are too close to rank with confidence.", "The gap depends on the order: in r²SCAN and on the same k-points, another state, with opposed spins and no net moment, has a gap that is 0.16 eV wider.", "Without a U, the gap in r²SCAN of a compound with moments on an open d shell can be several times too narrow."]}, "run_times": {"this_property": ["r²SCAN single point, 215 runs (spin-polarised): from 39 s (30 atoms, 96 k-points) to 3.0 min (60 atoms, 48 k-points) on 16 vCPUs (AMD EPYC), summing to 7.1 h.", "PBEsol+U single point, 2 runs (30 atoms, 32 k-points, spin-polarised): 23 to 32 s each on 4 vCPUs (AMD EPYC).", "PBEsol+U single point (30 atoms, 120 k-points, spin-polarised): 22 s on 16 vCPUs (AMD EPYC).", "PBEsol+U search for the lowest filling of the orbitals (30 atoms, 8 k-points, spin-polarised, light settings): 33 s on 4 vCPUs (AMD EPYC).", "PBEsol+U relaxation (30 atoms, 32 k-points, spin-polarised, 7 steps): 27 s on 16 vCPUs (AMD EPYC).", "PBEsol+U single point with band energies, 3 runs (30 atoms, 120 k-points, spin-polarised): from 30 s (bands at 36 k-points) to 51 s (bands at 76 k-points) on 16 vCPUs (AMD EPYC), summing to 1.9 min.", "PBEsol+U DFPT permittivity and Born charges with their ground state (30 atoms, 48 k-points, 4×4×4 k-mesh for the field's response in a reduced basis, spin-polarised): 5.4 min on 16 vCPUs (AMD EPYC).", "phonopy, phonon spectrum and thermal properties from given force constants (30 atoms): 32 s on 4 vCPUs (Intel Xeon).", "phonopy, phonon density of states from given force constants (30 atoms): 8 s on 4 vCPUs (Intel Xeon).", "phonopy, phonon dispersion from given force constants (30 atoms): 3 s on 4 vCPUs (Intel Xeon).", "Together these used 116 vCPU-hours."]}}